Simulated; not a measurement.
{"formula": "Rb3NaNp2Se6", "space_group": "C2/m", "property": "orbital make-up of the electronic states", "method": {"name": "r²SCAN+rVV10, with Löwdin's projections of the states", "program": "our DFT code", "known_error": "In our tests on 61 crystals, our DFT code and VASP agreed within 0.05 eV on a centre and 1 point on a share nine times in ten, but another choice of orbitals often changes a share by 10 to 60% of itself, and typically moves a centre by 0.1 eV, or by 0.3 for an early metal's d and 0.7 for a metal's p."}, "notes": ["Our DFT code projects the states on free atoms' orbitals, made orthogonal by Löwdin's method, and our own script averages over energy, so counts and shares are approximate.", "A shell's centre is the mean energy of the middle 80% of its filled states, over all its element's atoms, and its marks are the means around their 10% and 90% points. Its count includes its share of the bonds, so a formally empty shell has one too.", "Energies are from the valence-band top, and states are counted down to −12 eV, or −17 for Rb 4p, Np 6d and Se 4p. A shell may have gaps between its marks, so its centre is a mean and needn't be a level. Weight in a distant band can pull a mark far out, and the centre too.", "In reality the 5f states of Np are much changed by spin–orbit coupling and by correlation, which are left out, so their figures are only a rough guide.", "The shares of the highest filled and the lowest empty state are means over any states that are degenerate with them. Those within 0.3 eV can differ, since a flatter band nearby can outweigh that state.", "The rest of the states lies in shells that aren't named, such as most elements' outer s, or in no orbital, as between the atoms. Most metals' empty p shells aren't projected on, so their neighbours' counts and shares take in part of that weight.", "The d shell of Np is wide enough to take in part of the neighbours' states, so its weight in the filled states can be too high.", "These states are calculated without spin–orbit coupling, which would split Rb 4p and Se 4p.", "The remaining notes are on the crystal's structure and ground state.", "A partly filled 5f shell has several states in r²SCAN, and a calculation can end in one that is up to 0.1 eV per atom above the lowest, with another gap and another ranking of the magnetic orders.", "The ground state's moments on neptunium are the spins alone, without the orbital moments that spin–orbit coupling brings. The real moments on neptunium, and their order, may be quite different, or they may vanish.", "r²SCAN puts the filled 5f levels of neptunium too high and the empty ones too low, so the real gap may be much wider than r²SCAN's.", "With spin–orbit coupling a gap in r²SCAN+rVV10 is usually too narrow, so it needn't be nearer the real one than the gap without.", "r²SCAN+rVV10 can choose the wrong magnetic order, or give one to a crystal that really has none."], "values": {"filled_shells": {"Rb 4p": {"electrons_per_atom": 6.0, "centre_eV": -10.45, "lower_mark_eV": -10.9, "upper_mark_eV": -10.2}, "Np 6d": {"electrons_per_atom": 2.3, "centre_eV": null, "lower_mark_eV": null, "upper_mark_eV": -1.1}, "Np 5f": {"electrons_per_atom": 3.9, "centre_eV": -0.6, "lower_mark_eV": -1.4, "upper_mark_eV": -0.1}, "Se 4p": {"electrons_per_atom": 4.7, "centre_eV": -1.39, "lower_mark_eV": -2.5, "upper_mark_eV": -0.4}}, "shares_within_0.3_eV_of_the_valence_band_top_percent": {"Np 5f": 58, "Se 4p": 39, "Np 6d": 1, "the rest": 2}, "shares_within_0.3_eV_of_the_conduction_band_bottom_percent": {"Np 5f": 83, "Se 4p": 12, "Np 6d": 2, "the rest": 3}, "shares_of_the_highest_filled_state_percent": {"Np 5f": 52, "Se 4p": 45, "Np 6d": 1, "the rest": 2}, "shares_of_the_lowest_empty_state_percent": {"Np 5f": 85, "Se 4p": 8, "Np 6d": 4, "the rest": 3}}, "structure": {"cell": {"a": 7.402, "b": 12.816, "c": 8.212, "beta": 107.31}, "sites": [["Rb", "2a", 0, 0, 0], ["Rb", "4g", 0, 0.3439, 0], ["Na", "2d", 0, 0.5, 0.5], ["Np", "4h", 0, 0.1675, 0.5], ["Se", "4i", 0.21, 0, 0.6939], ["Se", "8j", 0.2452, 0.3214, 0.6999]], "relaxed_in": "r²SCAN+rVV10", "starting_structure": "a calculated one from the Alexandria database"}, "ground_state": {"method": "r²SCAN+rVV10", "program": "our DFT code", "energy_above_hull_meV_per_atom": 0, "magnetic_order": "antiferromagnetic"}, "notes_on_the_results": {"notes": ["Part of Np 6d lies far down, among the s bands, which pull its lower mark down to −11.6 eV, and can pull its centre too, which comes out at −3.14 eV, so neither is given as a value.", "The highest energy at which Rb 4p holds most of the states is −9.98 eV, and the next band begins 6.95 eV above that."]}, "run_times": {"this_property": ["Our DFT code, r²SCAN+rVV10 single point with density of states, 2 runs (12 atoms, 567-point k-mesh for the density of states, spin-polarised): 2.8 min (4×4×4 k-mesh) and 3.8 min (180 k-points) on 16 vCPUs (AMD EPYC)."]}}